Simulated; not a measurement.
{"material": "P6₃/mmc Ta₂GaC(0001) on Pm-3m ScPt₃(111)", "family": "joints between two conductors", "design": {"substrate": "ScPt3", "film": "Ta2GaC", "fit": 1}, "method": "One abrupt interface between two stoichiometric slabs in vacuum, at 0 K, with the film strained to the substrate. Indices are on the axes of each space group's standard setting. Each crystal was relaxed beforehand in r²SCAN+rVV10 in VASP. The learned potential PET-MAD ranked its faces and endings, and with D3 chose the arrangement, and but for magnetic metals and some other magnets set the film's thinning and inner displacements and each slab's far face, which DFT holds as they are. r²SCAN+rVV10 in our DFT code (PAW, 480 eV, dipole correction) relaxed up to 6 Å on each side of the interface, and the same atoms of each slab alone, for up to three pairs of endings. The values are those of the pair with the highest work of separation less the cost of its two cuts, which is the potential's less what the bare slabs gain in DFT.", "check_against_measurements": {"summary": "The works were compared with published values for 30 pairs. The 6 pairs of solid elements, whose values rest on estimated surface energies, were 0.27 J/m² off (root mean square), but the 24 of a metal on a carbide, nitride or boride, mostly measured as liquid drops and then raised by 28% (the median by which the solid metals' calculated surface energies exceed their liquids' measured surface tensions), were 1.3 J/m² too high on average, and their differences hardly beat predicting none (1.15 against 1.26 J/m²). The work functions of 41 faces, nearly all of elements, were 0.31 eV off, and 0.11 eV too low on average. Works between other compounds, and the distance, are unchecked. About a fifth of the library was added after this comparison: most of its magnets, ordered alloys and semimetals, every crystal of over 24 atoms, and those with Pr, Nd or a noble gas.", "properties": {"work of separation": {"bar": "missed, with an error in a change of 1.18 J/m², against a bar of 0.45 and 1.44 for predicting no change", "least_change_taken_as_resolved": "1.45 J/m²"}, "contact potential": {"bar": "missed, with an error in a change of 0.41 eV, against a bar of 0.30 and 0.82 for predicting no change", "least_change_taken_as_resolved": "0.45 eV"}}}, "warnings": ["Nothing tests how far the two crystals would react in time, or whether this interface could be grown. Other faces, endings or oxygen contents can give very different values."], "substrate": {"formula": "ScPt3", "space_group": "Pm-3m", "lattice_lengths_A": [3.973, 3.973, 3.973], "face": "(111)", "cells_in_the_ending": 1, "outer_planes_before_relaxing": "ScPt₃, ScPt₃ at 2.3 Å", "on_the_relaxed_bare_face": "each element's outermost atom lies at a depth of 0.0 Å for Sc and 0.1 Å for Pt", "bare_work_function_eV": 4.93}, "film": {"formula": "Ta2GaC", "space_group": "P6_3/mmc", "lattice_lengths_A": [3.097, 3.097, 13.534], "face": "(0001)", "cells_in_the_ending": 1, "outer_planes_before_relaxing": "Ta, C at 1.2 Å, Ta at 2.5 Å", "on_the_relaxed_bare_face": "each element's outermost atom lies at a depth of 0.0 Å for Ta, 1.1 Å for C and 4.3 Å for Ga", "note": "The lattice lengths are the unstrained crystal's, and the bare levels the strained film's.", "bare_work_function_eV": 5.03}, "fit": "3 cells of Ta₂GaC(0001) on 1 of ScPt₃(111), with [01-10] along [10-1], in 27.3 Å² and 48 atoms; the film is strained by +4.8% and +4.8% in the plane and −4.9% along its normal", "values": {"work_of_separation_J_per_m2": 4.99, "shortest_distance_across_A": 2.55, "contact_potential_eV": 0.1}, "standard_errors": {}, "definitions": {"work_of_separation_J_per_m2": "The energy to part the interface into two relaxed slabs, with the film still strained.", "shortest_distance_across_A": "The shortest distance between an atom of the substrate and one of the film.", "contact_potential_eV": "The film's work function less the substrate's, on the bare faces that join."}, "search": ["the learned potential PET-MAD, with D3's dispersion, relaxed 32 placings of 2 pairs of endings, and has a work of separation of 5.16 J/m² for this one", "ScPt₃ ends, before relaxing and in one cell of its face, in ScPt₃, ScPt₃ at 2.3 Å", "Ta₂GaC ends, before relaxing and in one cell of its face, in Ta, C at 1.2 Å, Ta at 2.5 Å"], "other_endings": ["in the same DFT with Ta₂GaC ending in Ga, Ta at 2.1 Å, which ranks 1.03 J/m² behind: contact potential −0.60 eV and work of separation 4.00 J/m², with a bare work function of 4.33 eV for Ta₂GaC and Ga–Pt nearest across (its joined cell's furthest atom, of Ga, moved 0.32 Å)"], "bonding": "shortest distance across 2.55 Å (Ta–Pt, the film's atom first); contacts within 1.17 times their covalent radii and 0.7 Å of both atoms' shortest: Ta–Pt 18.3 per nm² at 2.55–3.00 Å, Ta–Sc 3.7 per nm² at 3.03 Å", "structure": {"cell_A": [[5.619, 0.0, 0.0], [-2.81, 4.866, 0.0], [0.0, 0.0, 38.4]], "symbols": "Sc Pt Pt Pt Sc Pt Pt Pt Sc Pt Pt Pt Sc Pt Pt Pt Sc Pt Pt Pt Sc Pt Pt Pt Ga Ta C Ta Ga Ta C Ta Ga Ta C Ta Ga Ta C Ta Ga Ta C Ta Ga Ta C Ta", "substrate_atoms": 24, "positions_from_the_learned_potential_A": [[2.81, 1.63, 6.82], [-1.38, 4.04, 6.85], [-0.0, 1.66, 6.85], [1.38, 4.04, 6.85], [-0.0, 3.25, 9.1], [4.21, 0.82, 9.13], [2.81, 3.24, 9.13], [1.41, 0.82, 9.13], [0.0, 0.0, 11.41], [1.4, 2.43, 11.41], [2.81, 0.0, 11.41], [4.21, 2.43, 11.41], [2.81, 1.62, 13.7], [-1.4, 4.06, 13.7], [-0.0, 1.62, 13.7], [1.4, 4.06, 13.7], [0.03, 3.27, 16.02], [4.21, 0.81, 15.98], [2.82, 3.23, 15.99], [1.4, 0.84, 15.99], [2.8, 4.81, 18.12], [1.49, 2.49, 18.5], [2.74, 0.08, 18.37], [-1.31, 2.38, 18.32], [-1.12, 4.35, 31.58], [0.75, 1.1, 29.5], [2.62, 1.1, 28.34], [-1.13, 4.35, 27.16], [0.75, 1.1, 25.1], [-1.12, 4.35, 23.02], [2.65, 1.09, 21.85], [0.79, 1.16, 20.76], [4.5, 1.1, 31.58], [3.56, 2.73, 29.5], [-0.19, 2.73, 28.34], [4.49, 1.11, 27.16], [3.56, 2.73, 25.1], [4.49, 1.11, 23.02], [-0.22, 2.74, 21.85], [3.49, 2.75, 20.71], [1.69, 2.72, 31.58], [0.75, 4.35, 29.5], [2.62, 4.35, 28.34], [1.68, 2.73, 27.16], [0.75, 4.35, 25.1], [1.68, 2.72, 23.05], [2.63, 4.37, 21.91], [0.8, 4.29, 20.7]], "relaxed_positions_A": [[2.81, 1.63, 6.82], [-1.38, 4.04, 6.85], [-0.0, 1.66, 6.85], [1.38, 4.04, 6.85], [-0.0, 3.25, 9.1], [4.21, 0.82, 9.13], [2.81, 3.24, 9.13], [1.41, 0.82, 9.13], [0.0, 0.0, 11.41], [1.4, 2.43, 11.41], [2.81, 0.0, 11.41], [4.21, 2.43, 11.41], [2.81, 1.62, 13.7], [-1.4, 4.06, 13.7], [0.0, 1.62, 13.7], [1.4, 4.06, 13.7], [0.02, 3.25, 16.03], [4.2, 0.79, 15.97], [2.84, 3.21, 16.0], [1.4, 0.84, 15.99], [2.81, 4.8, 18.11], [1.49, 2.45, 18.51], [2.76, 0.03, 18.36], [-1.32, 2.33, 18.34], [-1.12, 4.38, 31.57], [0.74, 1.14, 29.5], [2.62, 1.14, 28.33], [-1.13, 4.39, 27.15], [0.74, 1.14, 25.1], [-1.12, 4.38, 23.02], [2.63, 1.13, 21.84], [0.76, 1.2, 20.76], [4.5, 1.14, 31.57], [3.55, 2.76, 29.5], [-0.19, 2.76, 28.33], [4.48, 1.14, 27.15], [3.55, 2.76, 25.1], [4.48, 1.15, 23.02], [-0.22, 2.78, 21.85], [3.5, 2.79, 20.72], [1.69, 2.76, 31.57], [0.74, 4.39, 29.5], [2.62, 4.39, 28.33], [1.68, 2.77, 27.15], [0.74, 4.39, 25.1], [1.67, 2.76, 23.05], [2.62, 4.4, 21.92], [0.78, 4.33, 20.71]], "largest_force_eV_per_A": 0.034}, "run_times": ["structure search with the learned potential PET-MAD and D3 (48 atoms): 99 s on 16 vCPUs (AMD EPYC).", "r²SCAN+rVV10 relaxation of a slab in our DFT code, 5 runs (24 to 48 atoms): 44 to 182 s each on 16 vCPUs (AMD EPYC, Intel Xeon).", "r²SCAN+rVV10 single point of a slab in our DFT code, 5 runs (24 to 48 atoms): 21 to 200 s each on 16 vCPUs (AMD EPYC, Intel Xeon)."]}